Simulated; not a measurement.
{"material": "amorphous Na₃₄Al₃₁Si₂₀Mg₁₅ oxide", "nominal_atomic_percent": {"Al": 14.19, "Mg": 6.86, "Na": 15.56, "O": 54.23, "Si": 9.15}, "how_its_cells_were_made": "The learned potential PET-MAD-S 1.6 cooled 6 melts of about 101 atoms (starting temperature 3900 to 4200 K) at 85 to 92 K/ps, with its pressure corrected to DFT's, to 45% of their starting temperature, and then to 300 K in a few ps. VASP, in r²SCAN+rVV10 without spin, then relaxed each glass's atoms and volume at 0 K. Springs kept the hot anions from pairing. So fast a quench leaves more disorder than a real glass has, and the composition may really crystallise or unmix.", "cell": "Number 5 of 6. One cell's values scatter about the glass's.", "atoms_in_the_cell": {"Al": 14, "Mg": 7, "Na": 16, "O": 54, "Si": 9}, "structure": {"method": "A learned potential's quench, last relaxed in r²SCAN+rVV10 by our DFT code.", "cubic_cell_side_angstrom": 10.902, "positions_angstrom": {"Al": [[9.81, 7.88, 5.85], [5.48, 7.74, 4.06], [5.0, 7.26, 1.3], [9.31, 10.86, 6.56], [6.59, 4.14, 7.15], [2.62, 8.33, 2.7], [8.27, 6.48, 8.14], [1.32, 10.2, 0.8], [7.31, 7.97, 0.01], [7.45, 10.45, 9.1], [1.43, 1.4, 10.5], [9.66, 3.94, 7.09], [6.92, 10.24, 1.45], [5.99, 5.19, 9.9]], "Mg": [[7.52, 9.96, 4.69], [3.74, 1.95, 0.55], [0.24, 6.67, 8.41], [7.89, 2.42, 4.82], [1.61, 7.32, 10.87], [5.35, 8.56, 7.17], [8.71, 8.3, 2.96]], "Na": [[3.35, 3.15, 8.63], [7.79, 5.85, 4.82], [2.38, 7.85, 5.9], [5.9, 0.78, 6.85], [4.23, 10.14, 9.88], [2.88, 2.42, 4.79], [1.35, 9.72, 8.03], [9.93, 0.99, 2.46], [7.89, 3.56, 1.57], [0.16, 4.25, 10.04], [1.99, 3.62, 2.16], [5.06, 4.39, 3.23], [1.0, 10.87, 4.55], [9.87, 9.1, 10.0], [9.59, 1.28, 9.63], [1.67, 4.63, 6.04]], "O": [[4.71, 7.14, 5.56], [1.97, 6.26, 9.17], [0.01, 0.73, 6.5], [8.07, 3.64, 6.42], [10.56, 3.98, 5.61], [5.75, 4.8, 5.8], [0.43, 4.87, 3.4], [5.79, 2.84, 7.97], [0.22, 6.81, 1.74], [3.4, 5.55, 7.09], [1.22, 0.96, 8.82], [8.12, 10.21, 2.72], [2.03, 2.98, 10.82], [7.17, 8.04, 4.1], [3.4, 4.77, 4.65], [4.31, 5.22, 9.47], [10.01, 7.13, 4.14], [8.99, 10.42, 8.23], [9.7, 5.37, 8.1], [4.04, 7.77, 8.37], [4.43, 0.71, 4.09], [4.72, 1.59, 9.88], [1.21, 9.1, 10.37], [6.41, 3.59, 10.49], [9.44, 9.52, 5.38], [10.47, 2.79, 8.12], [7.36, 1.31, 9.49], [6.12, 6.52, 0.11], [6.01, 8.72, 1.18], [5.79, 0.64, 1.73], [8.03, 7.65, 9.36], [9.18, 3.11, 3.52], [6.38, 2.49, 3.61], [9.44, 4.87, 0.74], [5.25, 6.52, 2.84], [2.67, 0.35, 0.35], [4.11, 8.94, 3.55], [2.88, 10.07, 5.65], [5.57, 9.72, 5.48], [4.09, 2.58, 2.33], [7.95, 0.73, 5.73], [0.79, 2.3, 3.73], [8.39, 7.13, 6.55], [8.67, 7.48, 1.16], [1.78, 7.19, 3.78], [6.01, 9.94, 8.34], [6.88, 5.39, 8.36], [0.09, 0.62, 0.48], [2.0, 2.59, 6.87], [0.34, 7.77, 6.85], [10.59, 6.83, 10.25], [1.48, 9.61, 2.43], [3.24, 7.56, 1.2], [7.72, 9.85, 10.78]], "Si": [[10.66, 3.48, 4.06], [3.48, 6.28, 8.58], [0.4, 6.49, 3.34], [5.24, 1.6, 2.93], [9.84, 6.39, 0.7], [4.17, 10.14, 4.75], [6.09, 2.3, 9.51], [0.76, 1.8, 7.49], [4.3, 5.53, 5.7]]}}, "density": {"method": "The volume that VASP's r²SCAN+rVV10 gave after the learned potential's quench.", "known_error": "It was 4% from the measured density (root mean square) in 45 oxide glasses and dense films.", "g_per_cm3": 2.6}, "thermal_conductivity": {"method": "Calculated by the harmonic theory of Allen and Feldman, in r²SCAN+rVV10 without spin, by our plane-wave PAW DFT code. That relaxed the cell's atoms again at its volume, to 0.003 eV/Å, and found its force constants by perturbation theory, at 500 eV and Γ. They were interpolated to 4×4×4 wavevectors, with the long-ranged forces of the Born charges. A mode's diffusivity sums its couplings to the others by the heat flux, and we gave that sum's delta function a Gaussian's standard deviation of 1.2 meV, which is four spacings of the lower half of the modes. The modes have Bose–Einstein statistics, and the structure is frozen at every temperature. Anharmonicity, the long free paths of sound waves, any electrons' heat and a film's interfaces are left out.", "known_error": "It usually reads low, and it failed its check on films. For about 55 bulk oxide glasses at room temperature, it gave a median 0.8 of the measured value, and 0.65 to 1.1 for eight in ten. About a quarter of those were measured as diffusivities, which we multiplied by our own heat capacities. For 19 oxide and nitride films the median was 0.8 too, but that range was 0.5 to 1.6, and it predicted the changes between one laboratory's films no better than assuming none. In–Zn and In–Ga–Zn oxides read 0.45 to 0.75, and no oxide of Hf or Zr could be checked. Other temperatures are nearly unchecked, and the cold values can be much lower still, as Si₃N₄'s was at 100 K.", "at_300_k_w_per_m_k": 0.948, "along_x_y_and_z_at_300_k_w_per_m_k": [0.955, 0.921, 0.967], "by_temperature_w_per_m_k": {"100 K": 0.486, "150 K": 0.675, "200 K": 0.801, "250 K": 0.887, "300 K": 0.948, "400 K": 1.03, "500 K": 1.07, "600 K": 1.1}}, "dielectric_response": {"method": "Perturbation theory in r²SCAN+rVV10 by our DFT code, on a shifted 2×2×2 mesh, with the ions' part from the harmonic modes at Γ. One soft mode can dominate that part in a cell.", "known_error": "These weren't themselves checked against measurements. In 356 oxide cells both constants were a median 2% above those of a method in VASP, whose static constant erred by about 25% against measured oxides. That one was 1.6 to 1.8 times too high for five of nine films with much La or Zr, and only 0.4 to 0.6 of the four highest measured constants, those of Nb₂O₅, SrTa₂O₆, LaLuO₃ and a bismuth borate.", "electronic_dielectric_constant": 2.44, "static_dielectric_constant": 7.03, "mean_born_charges_e": {"Al": 2.47, "Mg": 1.9, "Na": 1.07, "O": -1.69, "Si": 2.9}}, "run_times": ["r²SCAN+rVV10 relaxation, perturbation theory with a field and Allen–Feldman sums in our DFT code (100 atoms): 483 s on 16 vCPUs (AMD EPYC)."]}